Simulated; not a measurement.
{"formula": "CaBi2F12", "space_group": "P-1", "property": "Seebeck coefficient against doping and temperature", "of": {"carriers": "holes"}, "method": {"name": "Boltzmann equation at a constant relaxation time, on HSE06's bands with spin–orbit coupling", "program": "The DFT code and BoltzTraP2 26.3.1", "known_error": "In our only tests with gaps over 1 eV in r²SCAN, on three oxides and TiCoSb, whose gaps reach 2.2 eV, it fell short of all 14 measured coefficients, typically by a third. Our tests had bands that were fitted to HSE06's levels at fewer k-points. Our checks add no k-points between the lines that a note describes, so a value can occasionally be off by several times what they show, above all where many bands cross near an edge, as in a supercell."}, "notes": ["Each mass is that of one parabolic band with as many holes and the same conductivity or Seebeck coefficient.", "The values without an axis are for grains of all orientations side by side. In so low a symmetry the axes are the conductivity's principal ones, which are found anew at each doping and temperature.", "While one sign of carrier conducts, the coefficient depends on how the relaxation time changes with energy, and not on its length. The second set of values has scattering in proportion to the density of states, which in doped crystals missed measurements by more, nearly always falling short, and sometimes had the wrong sign.", "Doping only moves the Fermi level in the static crystal's bands, which is crude at 10²¹ per cm³. Phonon drag and polarons are left out, and whether the crystal can be so doped or so heated isn't calculated.", "The remaining notes are on the crystal's structure and ground state.", "The gap of a halide in r²SCAN+rVV10 is typically 25 to 35% too narrow, by our tests."], "caution": "Some of these results are doubtful; see the notes after them.", "structure": {"cell": {"a": 5.082, "b": 5.732, "c": 8.792, "alpha": 104.57, "beta": 91.19, "gamma": 115.88}, "sites": [["Ca", "1a", 0, 0, 0], ["Bi", "2i", 0.2259, 0.4734, 0.7163], ["F", "2i", 0.1864, 0.7316, 0.6163], ["F", "2i", 0.1999, 0.7559, 0.2877], ["F", "2i", 0.2156, 0.7254, 0.9275], ["F", "2i", 0.2892, 0.2653, 0.8595], ["F", "2i", 0.2976, 0.2461, 0.531], ["F", "2i", 0.3304, 0.2846, 0.2187]], "relaxed_in": "r²SCAN+rVV10", "starting_structure": "a guess, made by putting other elements into another crystal's structure, and relaxing or resizing it with learned potentials"}, "values": {"net_doping_per_cm3": [1e+18, 1e+19, 1e+20, 1e+21], "seebeck_coefficient_microvolt_per_K": {"300 K": [834, 636, 438, 244], "600 K": [908, 710, 512, 314], "900 K": [942, 744, 546, 347]}, "seebeck_coefficient_with_scattering_by_density_of_states_microvolt_per_K": {"300 K": [785, 587, 389, 196], "600 K": [879, 681, 482, 286], "900 K": [928, 729, 531, 334]}, "seebeck_coefficient_by_axis_microvolt_per_K": {"best conducting": {"300 K": [826, 627, 429, 236], "600 K": [901, 702, 504, 307], "900 K": [935, 737, 538, 340]}, "second": {"300 K": [835, 637, 439, 245], "600 K": [912, 714, 515, 318], "900 K": [945, 747, 548, 350]}, "third": {"300 K": [864, 665, 467, 272], "600 K": [923, 724, 526, 328], "900 K": [957, 758, 560, 362]}}, "conductivity_over_relaxation_time_1e18_per_ohm_m_s": {"300 K": [0.0011, 0.011, 0.11, 1.0], "600 K": [0.00068, 0.0068, 0.068, 0.66], "900 K": [0.00051, 0.0051, 0.05, 0.5]}, "conductivity_over_relaxation_time_by_axis_1e18_per_ohm_m_s": {"best conducting": {"300 K": [0.0019, 0.019, 0.18, 1.7], "600 K": [0.001, 0.011, 0.1, 1.0], "900 K": [0.00075, 0.0075, 0.075, 0.73]}, "second": {"300 K": [0.001, 0.01, 0.1, 0.97], "600 K": [0.00064, 0.0064, 0.064, 0.62], "900 K": [0.00048, 0.0048, 0.048, 0.47]}, "third": {"300 K": [0.0005, 0.005, 0.05, 0.48], "600 K": [0.00036, 0.0036, 0.036, 0.35], "900 K": [0.00028, 0.0028, 0.028, 0.28]}}, "fermi_level_below_the_valence_band_top_eV": {"300 K": [-0.2, -0.14, -0.08, -0.02], "600 K": [-0.46, -0.34, -0.22, -0.1], "900 K": [-0.73, -0.55, -0.37, -0.19]}, "conductivity_mass_in_electron_masses": {"300 K": [25, 25, 25, 27], "600 K": [41, 41, 41, 43], "900 K": [56, 56, 56, 57]}, "seebeck_mass_in_electron_masses": {"300 K": [14, 14, 14, 14], "600 K": [12, 12, 12, 12], "900 K": [11, 11, 11, 11]}, "highest_power_factor_over_relaxation_time_1e10_W_per_m_K2_s": {"300 K": 6.2, "600 K": 6.5, "900 K": 6.0}, "doping_at_that_power_factor_per_cm3": {"300 K": 1e+21, "600 K": 1e+21, "900 K": 1e+21}, "seebeck_coefficient_at_that_power_factor_microvolt_per_K": {"300 K": 244, "600 K": 314, "900 K": 347}, "gap_of_these_bands_eV": 5.03}, "ground_state": {"method": "r²SCAN+rVV10", "program": "dft", "energy_above_hull_meV_per_atom": 0, "magnetic_order": "none"}, "notes_on_the_results": {"notes": ["The holes are so heavy that they may hop rather than move in bands, which the calculation assumes.", "HSE06's levels were calculated at every k-point. A rough fit to them, from r²SCAN's bands, served only to choose the first of those k-points.", "The bands have a gap of 5.03 eV, against a gap of 3.58 eV in r²SCAN with spin–orbit coupling.", "Within 0.3 eV of their top, the valence bands have maxima at Γ (one valley), at the zone-boundary point k = (0, 0.5, 0) (one valley, 0.05 eV lower), at Γ (one valley, 0.07 eV lower), at Γ (one valley, 0.12 eV lower) and further off at other points. Here k is in the reciprocal axes of the conventional cell. Valleys with a barrier of under 15 meV between them count as one. Where two bands cross, the interpolation can make the crossing look like a valley.", "The sums count the calculated bands' states within 1.2 eV of the band edges, with BoltzTraP2's limit on the Fermi function's argument (fd._FD_XMAX) set to 60. For the second set, our script finds the mean squared velocity at each energy in bins of 0.005 meV, on up to eight randomly shifted k-meshes.", "BoltzTraP2 interpolated the bands from 1,204 k-points that symmetry leaves distinct, and misses further points near the edges by about 1 meV. The crystal's lattice planes lie up to 8.4 Å apart, so each k-point near a band edge was put on a line of 16 across the zone, at right angles to those planes. As a check, the sums were repeated with lines of half as many, and with a Fourier series that is smoother from one line to the next, each time with other random shifts. That changes the given tables of Seebeck coefficients and conductivities by 1% or less, with a coefficient's size taken as at least 86 μV/K and at most 500.", "The highest power factor is sought among the dopings of 10¹⁷ to 10²¹ per cm³ that give the coefficient the carriers' own sign, and leave the Fermi level within 0.5 eV of the gap. At 300, 600 and 900 K it is still rising at one of those limits."]}, "run_times": {"this_property": ["r²SCAN single point (15 atoms, 48 k-points): 9 s on 4 vCPUs (AMD EPYC).", "r²SCAN single point (15 atoms, 192 k-points): 11 s on 16 vCPUs (AMD EPYC).", "r²SCAN single point with band energies (15 atoms, 48 k-points, bands at 144 k-points): 13 s on 16 vCPUs (AMD EPYC).", "r²SCAN single point with band energies (15 atoms, 48 k-points, bands at 22 k-points): 13 s on 4 vCPUs (AMD EPYC).", "r²SCAN+SOC single point with band energies, 3 runs (15 atoms, 48 k-points): from 14 s (bands at 10 k-points) to 34 s (bands at 85 k-points) on 16 vCPUs (AMD EPYC), summing to 82 s.", "Gaussian-process model of a hybrid's correction to the bands, 4 runs: 1 to 3 s each on 4 vCPUs, summing to 9 s.", "HSE06+SOC single point with band energies, 3 runs (15 atoms, 18 k-points, light settings): from 75 s (bands at 12 k-points) to 99 s (bands at 18 k-points) on 16 vCPUs (AMD EPYC), summing to 4.4 min.", "HSE06+SOC single point with band energies, 10 runs (15 atoms, 18 k-points, light settings): from 8.0 min (bands at 92 k-points) to 38 min (bands at 131 k-points) on 16 vCPUs (Intel Xeon), summing to 3.5 h.", "BoltzTraP2, band interpolation and Boltzmann transport, 3 runs (15 atoms, 24 bands): from 34 s (604 irreducible k-points) to 49 s (1,204 irreducible k-points) on 4 vCPUs (Intel Xeon), summing to 2.1 min.", "BoltzTraP2, band interpolation and search for valleys (15 atoms, 24 bands, 153 irreducible k-points): 2 s on 4 vCPUs (Intel Xeon).", "Together these used 58 vCPU-hours."]}}